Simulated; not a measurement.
{"formula": "NbVZn4", "space_group": "F-43m", "property": "magnetic ordering temperature, exchange couplings and magnons", "method": {"name": "r²SCAN linear response, with a classical Monte Carlo", "program": "The DFT code and UppASD 6.0.2"}, "notes": ["The spins are turned slightly, with all the electrons free to relax, and the energy is mapped on E = −Σ J e·e over pairs of unit vectors, so a positive J favours parallel spins.", "The Curie–Weiss temperature is much rougher than an ordering temperature, and can have the wrong sign where couplings compete.", "A coupling's neighbours are the number of such pairs that an atom of its first site has, on average.", "The remaining notes are on the crystal's structure and ground state.", "r²SCAN can give a metal moments that are too large, or that the real one lacks, and can choose the wrong order."], "caution": "Some of these results are doubtful; see the notes after them.", "structure": {"cell": {"a": 6.994}, "sites": [["Nb", "4a", 0, 0, 0], ["V", "4c", 0.25, 0.25, 0.25], ["Zn", "16e", 0.6247, 0.6247, 0.6247]], "relaxed_in": "r²SCAN", "starting_structure": "a calculated one from the Alexandria database"}, "values": {"curie_temperature_K": 185, "mean_field_temperature_K": 213, "curie_weiss_temperature_K": 213, "model_keeps_the_order": true, "magnon_bandwidth_meV": 114, "mean_spins_by_hirshfeld_partitioning_μB": {"V": 1.53}, "chief_couplings": [{"pair": "V–V", "distance_Å": 4.95, "neighbours": 12, "J_meV": -3.11}, {"pair": "V–V", "distance_Å": 6.99, "neighbours": 6, "J_meV": 3.6}, {"pair": "V–V", "distance_Å": 8.57, "neighbours": 24, "J_meV": 2.57}, {"pair": "V–V", "distance_Å": 9.89, "neighbours": 12, "J_meV": 0.97}, {"pair": "V–V", "distance_Å": 13.99, "neighbours": 6, "J_meV": -0.5}, {"pair": "V–V", "distance_Å": 14.84, "neighbours": 12, "J_meV": 0.25}, {"pair": "V–V", "distance_Å": 14.84, "neighbours": 24, "J_meV": 0.12}, {"pair": "V–V", "distance_Å": 15.64, "neighbours": 24, "J_meV": -0.25}]}, "ground_state": {"method": "r²SCAN", "program": "dft", "energy_above_hull_meV_per_atom": 60, "magnetic_order": "ferrimagnetic"}, "notes_on_the_results": {"notes": ["In this calculation it is a metal. The moment on Nb (0.69 μB) counts as induced, and not as a spin. Induced moments are by Hirshfeld's partitioning. The spins of V are given the atoms' own moments, by Hirshfeld's partitioning, since the DFT code's figure for the moment that turns with each is much smaller, or of the other sign. The magnons depend on that choice, and are rough.", "All of one atom's couplings add up to: V +55.1 meV. The model fades them out between 12 and 24 Å, and each sum is of the faded ones, though the chief couplings are given whole.", "In the model this order is stable against every small turn, so no spiral, canting or other order lies lower.", "Couplings that oppose this order cancel 48% of those that favour it. The Monte Carlo's figure is sensitive to errors in that share.", "The magnons are from linear spin-wave theory without anisotropy, and the stiffness D of ħω = Dq² is 2210 meV Å². That is an exchange stiffness A of 7.7 pJ/m. The stiffness is for the crystal's own net moment, which is 0.49 times the sum of the model's spins. With the two so far apart, neither stiffness is given as a value. The higher magnons would be broadened by the electrons' spin flips.", "The response is on a k-mesh of 1,024 points, with a smearing of 0.1 eV.", "A metal's distant couplings converge slowly. In our test on 142 metals of up to 16 atoms, by the force theorem, a k-mesh 1.5 times as fine, with the couplings faded out by 36 Å, changed the mean-field temperature by a median 1%. It changed those stiffnesses and magnon speeds that we would give as values by a median 3%, and one in ten by over 14%, and it reversed the order's stability against small turns in 9 of the metals."]}, "run_times": {"this_property": ["r²SCAN single point (6 atoms, 6×6×6 k-mesh, spin-polarised, light settings): 11 s on 4 vCPUs (Intel Xeon).", "r²SCAN single point with exchange couplings (6 atoms, 1,024 k-points, spin-polarised): 3.5 min on 16 vCPUs (Intel Xeon).", "UppASD, classical Heisenberg Monte Carlo temperature scan with the model's ground state and spin waves (1 spin and 337 couplings per cell, supercells of some thousands of spins): 5.0 min on 2 vCPUs (AMD EPYC).", "Together these used 66 vCPU-minutes."]}}